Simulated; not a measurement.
{"material": "amorphous Er₀.₈Ti₀.₂O₀.₉₇N₀.₄₂ on Ge", "family": "amorphous insulators on silicon, germanium and other cubic channels", "design": {"channel": "Ge", "host": "Er", "guest": "Ti", "share": 0.2, "nitrogen": 0.3}, "what": "one periodic stack of amorphous Er₀.₈Ti₀.₂O₀.₉₇N₀.₄₂ and Ge(001), with two interfaces", "formula": "Er43Ti11Ge88N27O62", "method": "A stack is periodic, with two abrupt interfaces on Ge(001), and has no native oxide, interlayer, hydrogen or fixed charge. The insulator has just enough extra anions to take the electrons of the faces' cut bonds. The insulator was melted and quenched between the faces by the learned potential PET-MAD, with every mass set to 25 u, under restraints that keep the channel whole, its back bonds free of anions, the anions apart and the film unpolarised. Then r²SCAN relaxed it for up to about eight steps at one k-point, with the channel's inner planes held, and lined up the two sides by the potentials at their atoms. The insulator's edges are medians over 6 cells of the glass alone, which PET-MAD quenched and r²SCAN relaxed. They are from PBE0 with 1/ε∞ of exact exchange, in one snapshot of PET-MAD's zero-point and 300 K vibrations. The channel's edges are HSE06's at r²SCAN's lattice, with the valence edge raised as spin–orbit coupling raises r²SCAN's. The code is our DFT code, but for the channel's lattice and spin–orbit shift and the glass's ε∞, which are VASP's.", "check_against_measurements": {"summary": "This method failed its check, against internal photoemission from one group on 12 channels and photoemission from seven groups on silicon. Between channels, a change in the insulator's conduction edge over the channel's valence edge was 0.68 eV off (root mean square), where 0.5 was allowed and predicting no change gives 0.70. A change of insulator was 0.69 eV off for electrons, against 0.64, and 0.87 for holes, against 0.92. Without silica, both were about twice as far off as predicting no change. Against internal photoemission, the conduction edges of insulators other than silica lay 0.5 eV too low on silicon, on average, and 0.5 eV too high on germanium. Barriers for holes were 0.7 eV too high on average, and Al₂O₃'s and HfO₂'s on silicon 0.9 to 2.3 eV too high. Nine of the alloy channels weren't compared, SiGe among them. The channel's gap, which the barrier for electrons subtracts, is unchecked, as are the density, the permittivity and the bonds.", "properties": {}}, "known_limit": "Where our DFT code holds a lanthanide's 4f shell in the core, it uses pslibrary's PAW files with an added f projector. That projector was set by agreement with VASP, so a repeat in VASP isn't wholly independent.", "caveats": ["The potential feels no long-range field, and it sets where the ions near the interface end up, and so the interface's dipole. Melting eight pairs again in r²SCAN moved their mean barriers by up to 0.7 eV, and the standard errors leave that out.", "A stack has a gap if r²SCAN gives it over 0.3 eV at its one k-point. The others are averaged in, and the mean is unsound if they are the majority.", "The learned potential treated Er as Y. DFT has Er with its 4f shell in the core, so the edges leave out any 4f levels.", "By our own rule, a cell is partly crystallised if its cations' strongest Bragg peak is over half a perfect crystal's. Glassy ones have 0.15 to 0.4 of it, and some lie between.", "The hybrid's gaps of these glasses can miss those of real films by about 2 eV either way. Silica's is 9.9 eV against a measured 8.9 (Afanas'ev and Stesmans, 2000)."], "this_stack": {"electron_barrier_ev": null, "hole_barrier_ev": null, "r2scan_gap_at_one_k_point_ev": 0.25}, "mean_of_all_stacks": {"electron_barrier_ev": null, "hole_barrier_ev": null, "percent_with_a_gap": 40.0}, "partly_crystallised": false, "strongest_bragg_peak_of_the_cations": 0.212, "mean_atom_of_the_channel_faces": {"bonds_to_insulator_anions": 1.875, "bonds_to_insulator_cations": 0.062, "bonds_along_the_face": 0.0, "share_with_under_four_bonds": 0.188}, "largest_force_left_ev_angstrom": 0.33, "quench_ps": 13.8, "structure_from_learned_potential": {"lattice_angstrom": [[11.361, 0.0, 0.0], [0.0, 11.361, 0.0], [0.0, 0.0, 33.399]], "sites_fractional": [["Ge", 0.0387, 0.1055, 0.4427], ["Ge", 0.2756, 0.2823, 0.4226], ["Ge", 0.9935, 0.5295, 0.4363], ["Ge", 0.2276, 0.7534, 0.4224], ["Ge", 0.5195, 0.0257, 0.4365], ["Ge", 0.7311, 0.2467, 0.4218], ["Ge", 0.4845, 0.4982, 0.4261], ["Ge", 0.6718, 0.7229, 0.4375], ["Ge", 0.1219, 0.394, 0.3865], ["Ge", 0.3857, 0.1282, 0.3842], ["Ge", 0.1062, 0.9036, 0.3879], ["Ge", 0.3703, 0.6318, 0.383], ["Ge", 0.6146, 0.3814, 0.3795], ["Ge", 0.8914, 0.1409, 0.3863], ["Ge", 0.6095, 0.8817, 0.3879], ["Ge", 0.8538, 0.6441, 0.3913], ["Ge", 0.0075, 0.2612, 0.3411], ["Ge", 0.2514, 0.002, 0.343], ["Ge", 0.9967, 0.7567, 0.3445], ["Ge", 0.249, 0.5055, 0.3406], ["Ge", 0.4988, 0.2503, 0.3385], ["Ge", 0.7563, 0.9994, 0.3452], ["Ge", 0.4999, 0.7537, 0.3411], ["Ge", 0.7536, 0.5055, 0.3427], ["Ge", 0.125, 0.125, 0.2976], ["Ge", 0.375, 0.375, 0.2976], ["Ge", 0.125, 0.625, 0.2976], ["Ge", 0.375, 0.875, 0.2976], ["Ge", 0.625, 0.125, 0.2976], ["Ge", 0.875, 0.375, 0.2976], ["Ge", 0.625, 0.625, 0.2976], ["Ge", 0.875, 0.875, 0.2976], ["Ge", 0.0, 0.0, 0.2551], ["Ge", 0.25, 0.25, 0.2551], ["Ge", 0.0, 0.5, 0.2551], ["Ge", 0.25, 0.75, 0.2551], ["Ge", 0.5, 0.0, 0.2551], ["Ge", 0.75, 0.25, 0.2551], ["Ge", 0.5, 0.5, 0.2551], ["Ge", 0.75, 0.75, 0.2551], ["Ge", 0.125, 0.375, 0.2126], ["Ge", 0.375, 0.125, 0.2126], ["Ge", 0.125, 0.875, 0.2126], ["Ge", 0.375, 0.625, 0.2126], ["Ge", 0.625, 0.375, 0.2126], ["Ge", 0.875, 0.125, 0.2126], ["Ge", 0.625, 0.875, 0.2126], ["Ge", 0.875, 0.625, 0.2126], ["Ge", 0.0, 0.25, 0.1701], ["Ge", 0.25, 0.0, 0.1701], ["Ge", 0.0, 0.75, 0.1701], ["Ge", 0.25, 0.5, 0.1701], ["Ge", 0.5, 0.25, 0.1701], ["Ge", 0.75, 0.0, 0.1701], ["Ge", 0.5, 0.75, 0.1701], ["Ge", 0.75, 0.5, 0.1701], ["Ge", 0.125, 0.125, 0.1276], ["Ge", 0.375, 0.375, 0.1276], ["Ge", 0.125, 0.625, 0.1276], ["Ge", 0.375, 0.875, 0.1276], ["Ge", 0.625, 0.125, 0.1276], ["Ge", 0.875, 0.375, 0.1276], ["Ge", 0.625, 0.625, 0.1276], ["Ge", 0.875, 0.875, 0.1276], ["Ge", 0.0049, 0.9974, 0.0874], ["Ge", 0.254, 0.2556, 0.082], ["Ge", 0.0014, 0.497, 0.0832], ["Ge", 0.2521, 0.7526, 0.0851], ["Ge", 0.5036, 0.9918, 0.0851], ["Ge", 0.755, 0.2475, 0.0836], ["Ge", 0.4972, 0.4948, 0.0825], ["Ge", 0.7483, 0.7505, 0.0866], ["Ge", 0.1202, 0.3749, 0.0356], ["Ge", 0.3872, 0.1212, 0.0428], ["Ge", 0.1243, 0.8782, 0.0435], ["Ge", 0.3658, 0.6238, 0.041], ["Ge", 0.624, 0.3633, 0.0386], ["Ge", 0.8962, 0.1262, 0.0444], ["Ge", 0.6343, 0.8721, 0.0414], ["Ge", 0.875, 0.6329, 0.0451], ["Ge", 0.0162, 0.2284, 0.991], ["Ge", 0.2295, 0.0272, 0.0018], ["Ge", 0.9809, 0.7717, 0.0006], ["Ge", 0.19, 0.5581, 0.9963], ["Ge", 0.5619, 0.1777, 0.9982], ["Ge", 0.7871, 0.9849, 0.003], ["Ge", 0.5263, 0.7214, 0.0004], ["Ge", 0.7409, 0.5158, 0.0032], ["O", 0.116, 0.1148, 0.7518], ["N", 0.592, 0.9322, 0.6738], ["O", 0.7429, 0.3356, 0.4665], ["N", 0.1287, 0.1207, 0.9726], ["O", 0.7152, 0.8012, 0.4825], ["Ti", 0.5296, 0.3463, 0.8746], ["N", 0.6961, 0.1018, 0.9761], ["O", 0.602, 0.7105, 0.8422], ["O", 0.8027, 0.5834, 0.7802], ["O", 0.62, 0.8062, 0.6019], ["N", 0.8829, 0.8795, 0.9746], ["Er", 0.3671, 0.7954, 0.5247], ["Er", 0.9284, 0.8269, 0.6019], ["N", 0.9588, 0.4418, 0.7228], ["O", 0.169, 0.6395, 0.6616], ["Er", 0.476, 0.7714, 0.646], ["O", 0.296, 0.9667, 0.9577], ["Er", 0.6044, 0.0555, 0.9133], ["Ti", 0.8945, 0.3486, 0.6704], ["Ti", 0.1196, 0.5961, 0.5025], ["N", 0.0789, 0.6626, 0.9734], ["N", 0.8188, 0.9869, 0.6402], ["N", 0.2943, 0.8325, 0.6164], ["N", 0.3712, 0.3155, 0.8868], ["Ti", 0.9473, 0.5733, 0.7543], ["Er", 0.8662, 0.8649, 0.8992], ["Ti", 0.1517, 0.76, 0.8666], ["Er", 0.4369, 0.1254, 0.6595], ["N", 0.8685, 0.9627, 0.7426], ["O", 0.446, 0.0251, 0.8794], ["O", 0.7925, 0.4766, 0.6656], ["O", 0.1844, 0.4713, 0.533], ["Er", 0.006, 0.2314, 0.8595], ["Er", 0.2013, 0.2724, 0.5189], ["O", 0.3631, 0.0198, 0.7091], ["O", 0.5593, 0.424, 0.6051], ["O", 0.6596, 0.2397, 0.8944], ["Ti", 0.2781, 0.0525, 0.7523], ["O", 0.9248, 0.1494, 0.8067], ["O", 0.3849, 0.2588, 0.5327], ["Er", 0.4975, 0.5542, 0.8099], ["Er", 0.6852, 0.5651, 0.7172], ["N", 0.0832, 0.864, 0.9066], ["O", 0.5912, 0.4052, 0.5264], ["O", 0.0148, 0.4017, 0.638], ["O", 0.8138, 0.453, 0.9618], ["O", 0.0816, 0.2663, 0.57], ["O", 0.5641, 0.603, 0.6631], ["O", 0.7984, 0.4455, 0.5691], ["Er", 0.9833, 0.5951, 0.6617], ["O", 0.5815, 0.0962, 0.609], ["Er", 0.9487, 0.1259, 0.5974], ["Er", 0.9853, 0.4411, 0.5687], ["Ti", 0.6718, 0.8095, 0.5379], ["N", 0.302, 0.5014, 0.8219], ["O", 0.8629, 0.8907, 0.8296], ["Er", 0.4571, 0.8635, 0.8388], ["N", 0.3086, 0.1098, 0.6078], ["O", 0.3461, 0.9427, 0.7854], ["Er", 0.1968, 0.2783, 0.6294], ["O", 0.3263, 0.2828, 0.6755], ["Ti", 0.6637, 0.9563, 0.6231], ["Er", 0.5052, 0.8752, 0.739], ["Er", 0.217, 0.6328, 0.5958], ["O", 0.1381, 0.8252, 0.8166], ["O", 0.6101, 0.1547, 0.5303], ["Ti", 0.14, 0.5139, 0.8208], ["Er", 0.778, 0.0678, 0.506], ["Er", 0.0184, 0.9568, 0.7899], ["O", 0.6095, 0.9217, 0.7969], ["O", 0.3061, 0.4484, 0.6115], ["O", 0.4799, 0.1699, 0.9535], ["O", 0.6369, 0.6182, 0.9801], ["O", 0.8116, 0.2499, 0.6347], ["Er", 0.4489, 0.0779, 0.5553], ["Er", 0.4569, 0.4224, 0.6601], ["Er", 0.7189, 0.1426, 0.6872], ["Er", 0.2506, 0.7517, 0.7686], ["N", 0.1678, 0.199, 0.4567], ["O", 0.2722, 0.8214, 0.4673], ["Er", 0.0079, 0.0341, 0.6959], ["N", 0.2802, 0.9699, 0.5391], ["O", 0.4752, 0.7595, 0.9524], ["Er", 0.0061, 0.274, 0.76], ["Er", 0.5211, 0.2809, 0.7501], ["O", 0.9152, 0.6853, 0.7176], ["Er", 0.8105, 0.2716, 0.9349], ["N", 0.6486, 0.1255, 0.4469], ["O", 0.921, 0.0892, 0.9081], ["O", 0.8946, 0.2136, 0.7078], ["N", 0.9624, 0.5272, 0.4918], ["N", 0.1072, 0.5921, 0.8714], ["Ti", 0.0749, 0.033, 0.9189], ["Er", 0.737, 0.7649, 0.8002], ["Er", 0.4245, 0.4532, 0.5576], ["O", 0.8241, 0.7069, 0.6404], ["Er", 0.6844, 0.2791, 0.5788], ["O", 0.5325, 0.8927, 0.5326], ["O", 0.0658, 0.148, 0.6492], ["O", 0.9314, 0.3659, 0.898], ["O", 0.508, 0.3413, 0.8187], ["Er", 0.3023, 0.2976, 0.8236], ["N", 0.5655, 0.2647, 0.6838], ["N", 0.1431, 0.7244, 0.5328], ["N", 0.1015, 0.3526, 0.8154], ["O", 0.2831, 0.563, 0.9537], ["O", 0.015, 0.8605, 0.6615], ["O", 0.7905, 0.9105, 0.5538], ["Er", 0.2764, 0.7795, 0.9441], ["Er", 0.6279, 0.6782, 0.9069], ["Er", 0.5419, 0.2724, 0.4847], ["O", 0.3712, 0.7712, 0.7065], ["O", 0.134, 0.6301, 0.4455], ["O", 0.0132, 0.618, 0.5956], ["O", 0.3501, 0.1896, 0.7703], ["N", 0.3121, 0.7473, 0.8803], ["N", 0.5914, 0.5919, 0.4571], ["O", 0.4288, 0.7279, 0.7881], ["Er", 0.2018, 0.8175, 0.6757], ["O", 0.6627, 0.1598, 0.7521], ["Er", 0.6983, 0.579, 0.6105], ["O", 0.8252, 0.6748, 0.903], ["Er", 0.1138, 0.9126, 0.5091], ["N", 0.1534, 0.1181, 0.881], ["Ti", 0.2275, 0.9732, 0.5918], ["Er", 0.3272, 0.1363, 0.9141], ["Er", 0.3265, 0.5272, 0.8913], ["Er", 0.7387, 0.5049, 0.5036], ["O", 0.0981, 0.6109, 0.7764], ["O", 0.0576, 0.9635, 0.577], ["Er", 0.7588, 0.0508, 0.7902], ["O", 0.391, 0.6399, 0.5619], ["N", 0.9744, 0.041, 0.4858], ["O", 0.6748, 0.8814, 0.9031], ["O", 0.1498, 0.9007, 0.7365], ["Er", 0.8033, 0.8367, 0.6938], ["O", 0.6663, 0.7506, 0.7356], ["N", 0.3872, 0.38, 0.4515], ["O", 0.6963, 0.6531, 0.5477], ["N", 0.5289, 0.5072, 0.8828], ["O", 0.5466, 0.4769, 0.7482], ["Er", 0.9601, 0.5508, 0.9173], ["O", 0.8343, 0.1865, 0.5513]]}, "structure_after_r2scan": {"lattice_angstrom": [[11.361, 0.0, 0.0], [0.0, 11.361, 0.0], [0.0, 0.0, 33.399]], "sites_fractional": [["Ge", 0.0357, 0.1162, 0.4486], ["Ge", 0.2673, 0.2897, 0.4275], ["Ge", 0.9862, 0.5381, 0.4343], ["Ge", 0.2277, 0.7494, 0.4304], ["Ge", 0.533, 0.0419, 0.4152], ["Ge", 0.7277, 0.2509, 0.425], ["Ge", 0.4855, 0.4926, 0.4262], ["Ge", 0.669, 0.7142, 0.4399], ["Ge", 0.1177, 0.3968, 0.3872], ["Ge", 0.364, 0.1374, 0.383], ["Ge", 0.1084, 0.8966, 0.3901], ["Ge", 0.3663, 0.6308, 0.3852], ["Ge", 0.6171, 0.3814, 0.3789], ["Ge", 0.8927, 0.1422, 0.3881], ["Ge", 0.6189, 0.8645, 0.3862], ["Ge", 0.8531, 0.6452, 0.3889], ["Ge", 0.007, 0.2612, 0.3416], ["Ge", 0.2456, 0.9961, 0.3428], ["Ge", 0.9977, 0.7571, 0.3447], ["Ge", 0.247, 0.5051, 0.3417], ["Ge", 0.4988, 0.2497, 0.3392], ["Ge", 0.7592, 0.0006, 0.3456], ["Ge", 0.4949, 0.7487, 0.3411], ["Ge", 0.7538, 0.5052, 0.3418], ["Ge", 0.125, 0.125, 0.2976], ["Ge", 0.375, 0.375, 0.2976], ["Ge", 0.125, 0.625, 0.2976], ["Ge", 0.375, 0.875, 0.2976], ["Ge", 0.625, 0.125, 0.2976], ["Ge", 0.875, 0.375, 0.2976], ["Ge", 0.625, 0.625, 0.2976], ["Ge", 0.875, 0.875, 0.2976], ["Ge", 0.0, 0.0, 0.2551], ["Ge", 0.25, 0.25, 0.2551], ["Ge", 0.0, 0.5, 0.2551], ["Ge", 0.25, 0.75, 0.2551], ["Ge", 0.5, 0.0, 0.2551], ["Ge", 0.75, 0.25, 0.2551], ["Ge", 0.5, 0.5, 0.2551], ["Ge", 0.75, 0.75, 0.2551], ["Ge", 0.125, 0.375, 0.2126], ["Ge", 0.375, 0.125, 0.2126], ["Ge", 0.125, 0.875, 0.2126], ["Ge", 0.375, 0.625, 0.2126], ["Ge", 0.625, 0.375, 0.2126], ["Ge", 0.875, 0.125, 0.2126], ["Ge", 0.625, 0.875, 0.2126], ["Ge", 0.875, 0.625, 0.2126], ["Ge", 0.0, 0.25, 0.1701], ["Ge", 0.25, 0.0, 0.1701], ["Ge", 0.0, 0.75, 0.1701], ["Ge", 0.25, 0.5, 0.1701], ["Ge", 0.5, 0.25, 0.1701], ["Ge", 0.75, 0.0, 0.1701], ["Ge", 0.5, 0.75, 0.1701], ["Ge", 0.75, 0.5, 0.1701], ["Ge", 0.125, 0.125, 0.1276], ["Ge", 0.375, 0.375, 0.1276], ["Ge", 0.125, 0.625, 0.1276], ["Ge", 0.375, 0.875, 0.1276], ["Ge", 0.625, 0.125, 0.1276], ["Ge", 0.875, 0.375, 0.1276], ["Ge", 0.625, 0.625, 0.1276], ["Ge", 0.875, 0.875, 0.1276], ["Ge", 0.005, 0.9966, 0.0869], ["Ge", 0.2558, 0.2546, 0.0807], ["Ge", 0.0015, 0.4968, 0.0827], ["Ge", 0.2531, 0.7514, 0.0845], ["Ge", 0.5034, 0.9912, 0.0841], ["Ge", 0.7537, 0.2469, 0.0829], ["Ge", 0.4961, 0.4932, 0.0811], ["Ge", 0.7479, 0.75, 0.0859], ["Ge", 0.1161, 0.3707, 0.0345], ["Ge", 0.3848, 0.1156, 0.0398], ["Ge", 0.1233, 0.8752, 0.0422], ["Ge", 0.3645, 0.6235, 0.0386], ["Ge", 0.6252, 0.3619, 0.0357], ["Ge", 0.8943, 0.1245, 0.044], ["Ge", 0.636, 0.8725, 0.0393], ["Ge", 0.8755, 0.6324, 0.0436], ["Ge", 0.007, 0.2267, 0.9897], ["Ge", 0.2221, 0.0252, 0.9984], ["Ge", 0.9809, 0.7681, 0.9981], ["Ge", 0.189, 0.5577, 0.9939], ["Ge", 0.5634, 0.1686, 0.9949], ["Ge", 0.7906, 0.9828, 0.0002], ["Ge", 0.5245, 0.723, 0.9978], ["Ge", 0.7391, 0.5185, 0.0008], ["O", 0.1262, 0.0944, 0.7511], ["N", 0.5933, 0.9186, 0.6751], ["O", 0.7315, 0.3282, 0.4711], ["N", 0.1161, 0.116, 0.9712], ["O", 0.698, 0.7952, 0.4844], ["Ti", 0.5307, 0.3449, 0.8736], ["N", 0.7005, 0.0983, 0.9719], ["O", 0.5939, 0.7061, 0.8412], ["O", 0.7937, 0.575, 0.7822], ["O", 0.6086, 0.8033, 0.6021], ["N", 0.8834, 0.875, 0.9708], ["Er", 0.3406, 0.7954, 0.5398], ["Er", 0.9191, 0.8194, 0.6032], ["N", 0.936, 0.4181, 0.7276], ["O", 0.1641, 0.6201, 0.6573], ["Er", 0.4727, 0.7591, 0.6463], ["O", 0.2718, 0.9632, 0.9508], ["Er", 0.6106, 0.0523, 0.9105], ["Ti", 0.8956, 0.3406, 0.675], ["Ti", 0.0867, 0.5951, 0.5058], ["N", 0.0765, 0.659, 0.9696], ["N", 0.8215, 0.9726, 0.6408], ["N", 0.294, 0.8432, 0.6164], ["N", 0.3722, 0.3091, 0.8837], ["Ti", 0.9367, 0.5562, 0.7565], ["Er", 0.87, 0.8596, 0.8979], ["Ti", 0.1513, 0.7456, 0.8643], ["Er", 0.4497, 0.1138, 0.6623], ["N", 0.8679, 0.9554, 0.7393], ["O", 0.4537, 0.0154, 0.876], ["O", 0.7948, 0.4719, 0.6644], ["O", 0.1348, 0.4585, 0.5338], ["Er", 0.0103, 0.2148, 0.8607], ["Er", 0.1982, 0.2673, 0.528], ["O", 0.3724, 0.0113, 0.7107], ["O", 0.5598, 0.4042, 0.6117], ["O", 0.6587, 0.2386, 0.8935], ["Ti", 0.2921, 0.0498, 0.7542], ["O", 0.9382, 0.1241, 0.8073], ["O", 0.3854, 0.2545, 0.534], ["Er", 0.4957, 0.5477, 0.8094], ["Er", 0.6947, 0.5614, 0.7166], ["N", 0.0842, 0.8476, 0.903], ["O", 0.5851, 0.3998, 0.5302], ["O", 0.0174, 0.3847, 0.6431], ["O", 0.8094, 0.4589, 0.9575], ["O", 0.0777, 0.2435, 0.5762], ["O", 0.571, 0.5968, 0.6634], ["O", 0.7905, 0.4311, 0.57], ["Er", 0.9744, 0.5907, 0.661], ["O", 0.5814, 0.0869, 0.6097], ["Er", 0.9449, 0.1132, 0.6041], ["Er", 0.9751, 0.4112, 0.5759], ["Ti", 0.6534, 0.8024, 0.5407], ["N", 0.3033, 0.4946, 0.8185], ["O", 0.8651, 0.8757, 0.8256], ["Er", 0.4554, 0.8531, 0.8375], ["N", 0.3221, 0.1147, 0.61], ["O", 0.3448, 0.9267, 0.7846], ["Er", 0.205, 0.2621, 0.6335], ["O", 0.3454, 0.2818, 0.6748], ["Ti", 0.6614, 0.9477, 0.6249], ["Er", 0.5016, 0.8568, 0.7392], ["Er", 0.1969, 0.5942, 0.5939], ["O", 0.1371, 0.8091, 0.8137], ["O", 0.6091, 0.1456, 0.5314], ["Ti", 0.1399, 0.4983, 0.8186], ["Er", 0.7768, 0.0591, 0.5125], ["Er", 0.0217, 0.9394, 0.7887], ["O", 0.61, 0.9138, 0.7942], ["O", 0.2707, 0.4165, 0.6008], ["O", 0.4808, 0.1491, 0.9501], ["O", 0.636, 0.6207, 0.9768], ["O", 0.8118, 0.2372, 0.6376], ["Er", 0.4424, 0.0734, 0.5584], ["Er", 0.4915, 0.3986, 0.6733], ["Er", 0.7427, 0.1235, 0.6921], ["Er", 0.2476, 0.7391, 0.7671], ["N", 0.166, 0.207, 0.4631], ["O", 0.2748, 0.8094, 0.4756], ["Er", 0.0219, 0.0043, 0.6966], ["N", 0.2624, 0.9816, 0.5443], ["O", 0.4737, 0.7614, 0.9492], ["Er", 0.0055, 0.2461, 0.7618], ["Er", 0.5513, 0.2655, 0.7559], ["O", 0.8941, 0.6597, 0.717], ["Er", 0.8043, 0.2805, 0.9346], ["N", 0.6315, 0.1279, 0.4444], ["O", 0.9317, 0.0654, 0.9024], ["O", 0.9283, 0.1899, 0.7025], ["N", 0.9312, 0.5429, 0.4861], ["N", 0.106, 0.5762, 0.8688], ["Ti", 0.0849, 0.0179, 0.9172], ["Er", 0.7305, 0.7545, 0.8009], ["Er", 0.4311, 0.4397, 0.5666], ["O", 0.8152, 0.6989, 0.64], ["Er", 0.684, 0.265, 0.5829], ["O", 0.5107, 0.8822, 0.5353], ["O", 0.1007, 0.0906, 0.6447], ["O", 0.9307, 0.3548, 0.8966], ["O", 0.5124, 0.3438, 0.817], ["Er", 0.3089, 0.2943, 0.8212], ["N", 0.5821, 0.2359, 0.6897], ["N", 0.1239, 0.7201, 0.5367], ["N", 0.1068, 0.3336, 0.8134], ["O", 0.28, 0.562, 0.9499], ["O", 0.0101, 0.8272, 0.6612], ["O", 0.7743, 0.9043, 0.5546], ["Er", 0.2766, 0.7717, 0.9406], ["Er", 0.6294, 0.6795, 0.9057], ["Er", 0.5363, 0.2702, 0.4897], ["O", 0.3673, 0.759, 0.7039], ["O", 0.1291, 0.6265, 0.4492], ["O", 0.9965, 0.5901, 0.5962], ["O", 0.3724, 0.1795, 0.772], ["N", 0.3128, 0.7368, 0.8772], ["N", 0.5944, 0.5794, 0.4567], ["O", 0.4296, 0.7171, 0.7845], ["Er", 0.1994, 0.7943, 0.6729], ["O", 0.7101, 0.1718, 0.7569], ["Er", 0.6991, 0.5665, 0.6125], ["O", 0.8247, 0.6694, 0.8993], ["Er", 0.0989, 0.9158, 0.518], ["N", 0.1603, 0.106, 0.8794], ["Ti", 0.218, 0.9888, 0.5999], ["Er", 0.3348, 0.1243, 0.9092], ["Er", 0.3242, 0.52, 0.8892], ["Er", 0.7327, 0.5008, 0.508], ["O", 0.0922, 0.5941, 0.774], ["O", 0.0381, 0.9558, 0.578], ["Er", 0.7686, 0.0304, 0.7909], ["O", 0.3773, 0.6234, 0.5688], ["N", 0.9673, 0.0377, 0.4877], ["O", 0.6798, 0.8777, 0.8995], ["O", 0.1397, 0.8713, 0.7327], ["Er", 0.7982, 0.8246, 0.6943], ["O", 0.6649, 0.7413, 0.7364], ["N", 0.3928, 0.3742, 0.451], ["O", 0.6853, 0.6452, 0.5505], ["N", 0.5248, 0.506, 0.8806], ["O", 0.5535, 0.4555, 0.7405], ["Er", 0.9574, 0.5442, 0.9148], ["O", 0.8343, 0.1741, 0.5564]]}, "definitions": "The barrier for holes is the channel's valence edge less the insulator's, and that for electrons is the insulator's conduction edge less the channel's. By our own rule, the glass's valence edge passes over one filled level for every 20 anions, which in oxides usually puts it 0.2 to 0.7 eV under the highest, and with nitrogen can put it further. Its conduction edge passes over up to as many empty levels that are spread over fewer than ten atoms.", "notes_on_the_results": {"why_null": "Most of this design's stacks have no gap, so charge can cross their interfaces and pin the line-up. The mean barriers are left null, as are those of each stack with no gap."}, "run_times": ["r²SCAN and HSE06 on the channel's crystal in our DFT code (8 atoms): 44 s on 16 vCPUs (Intel Xeon).", "melt, quench and vibrations of the glass with PET-MAD, 6 runs (103 atoms): 1,986 to 2,089 s each on 4 vCPUs (AMD EPYC).", "r²SCAN relaxation of the glass in our DFT code, 6 runs (103 atoms): 227 to 1,022 s each on 16 vCPUs (AMD EPYC, Intel Xeon).", "levels of the glass in our DFT code, once with HSE06 and twice with dielectric-dependent PBE0, 6 runs (103 atoms): 323 to 1,323 s each on 16 vCPUs (AMD EPYC, Intel Xeon).", "melt and quench of the insulator on the channel with PET-MAD, 10 runs (231 atoms): 591 to 1,296 s each on 16 vCPUs (AMD EPYC, Intel Xeon).", "r²SCAN relaxation of the stack in our DFT code, 10 runs (231 atoms): 467 to 836 s each on 16 vCPUs (AMD EPYC, Intel Xeon)."]}